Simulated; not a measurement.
{"formula": "CeMg2P2", "space_group": "P-3m1", "property": "electric field gradients and quadrupole couplings", "method": {"name": "r²SCAN", "program": "dft", "known_error": "In our tests on 74 crystals, none a known magnet or with a U, 83 quadrupole couplings lay typically 10% from the measured ones, but small ones can be far off, and in four salts with nearly degenerate d orbitals Fe's Mössbauer splittings were mostly 1.6 to 3 times too large."}, "notes": ["The gradients are for atoms at rest. Vzz is the tensor's principal value of largest size. A coupling is the size of eQVzz/h, for the isotope's tabulated quadrupole moment Q (Stone, IAEA, INDC(NDS)-0833, 2021).", "Spin–orbit coupling is left out, which can move the gradients at and beside Ce. In our tests it moved some heavy elements' by next to nothing, and Bi's in Bi₂Se₃ by over half.", "The gradients are those of the magnetic state, whose order, uneven filling of the orbitals or slight distortion can give a site a gradient or an asymmetry that the structure's symmetry forbids. Where it makes a site's atoms differ, the largest is given. An NQR line leaves out the hyperfine field of that order, which would split it.", "The remaining notes are on the crystal's structure and ground state.", "r²SCAN leaves the 4f electron of trivalent Ce at the Fermi level, which can make an insulator a metal. A partly filled 4f shell has several states in r²SCAN, and a calculation can end in one that is up to 0.1 eV per atom above the lowest.", "r²SCAN can give a metal moments that are too large, or that the real one lacks, and can choose the wrong order."], "caution": "Some of these results are doubtful; see the notes after them.", "values": {"sites": {"Ce": {"Vzz_1e21_V_per_m2": null}, "Mg": {"Vzz_1e21_V_per_m2": 0.05, "asymmetry": 0.24, "Vzz_axis": "along c (towards a neighbouring P)", "isotope": "25Mg", "quadrupole_coupling_size_MHz": 0.224, "highest_NQR_line_MHz": 0.067}, "P": {"Vzz_1e21_V_per_m2": -0.09, "asymmetry": 0.0}}}, "structure": {"cell": {"a": 4.239, "c": 7.03}, "sites": [["Ce", "1a", 0, 0, 0], ["Mg", "2d", "1/3", "2/3", 0.3651], ["P", "2d", "1/3", "2/3", 0.7412]], "relaxed_in": "r²SCAN", "starting_structure": "a calculated one from the Alexandria database"}, "ground_state": {"method": "r²SCAN", "program": "dft", "energy_above_hull_meV_per_atom": 4, "magnetic_order": "antiferromagnetic", "kind_of_order_is_decided_in_this_method": false}, "notes_on_the_results": {"notes": ["In 10²¹ V/m², Vzz comes out as +0.87 (asymmetry 0.11) at Ce. That isn't given as a value, since the f shell may be partly filled, and this calculation can't be relied on for which of its orbitals are filled.", "At P, a coarser mesh of k-points may change the gradient by up to a quarter, or by 0.04 × 10²¹ V/m² where it is small.", "The remaining notes are on the crystal's structure and ground state.", "The magnetic order is undecided, since the states that were compared may fill their orbitals differently."]}, "run_times": {"this_property": ["r²SCAN single point with electric field gradients, 2 runs (10 atoms, spin-polarised): 1.8 min (882 k-points) and 4.7 min (1,792 k-points) on 16 vCPUs (Intel Xeon)."]}}